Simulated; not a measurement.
{"formula": "PdGa2Br8", "space_group": "C2/m", "property": "band gap under pressure", "method": {"name": "r²SCAN+rVV10, from cells of slightly less and more volume with the shape and atoms relaxed, at 0 K", "program": "dft", "known_error": "In our tests of r²SCAN on nine mostly stiff crystals without moments, the gap's dE/d ln V was on average 1.0 eV from the measured one and its dE/dP 7 meV per GPa, though a soft crystal's error per GPa can be many times that."}, "notes": ["Its molecules, chains or layers are only weakly bound to one another, so the modulus, and any slope per GPa, is rough."], "caution": "The crystal's structure or ground state is in some doubt; see the notes after the results.", "values": {"gap_slope_with_pressure_meV_per_GPa": -146, "gap_slope_with_log_volume_eV": 1.45, "least_direct_gap_slope_with_log_volume_eV": 1.21, "hydrostatic_bulk_modulus_GPa": 9.9}, "structure": {"cell": {"a": 12.584, "b": 7.721, "c": 7.033, "beta": 94.17}, "sites": [["Pd", "2a", 0, 0, 0], ["Ga", "4i", 0.2117, 0, 0.3354], ["Br", "4i", 0.1604, 0, 0.6419], ["Br", "4i", 0.3904, 0, 0.3084], ["Br", "8j", 0.1183, 0.2232, 0.1482]], "relaxed_in": "r²SCAN+rVV10", "starting_structure": "a measured one from the Crystallography Open Database"}, "ground_state": {"method": "r²SCAN+rVV10", "program": "dft", "energy_above_hull_meV_per_atom": 1, "band_gap_eV": 1.62, "magnetic_order": "none"}, "notes_on_the_results": {"notes": ["With 2% less and more volume (steps of 0.02 in ln V), and the shape and atoms relaxed, the pressure changes by +0.22 and −0.18 GPa, which is a bulk modulus of 9.9 GPa. Each 1% of volume changes a by 0.17%, b by 0.62% and c by 0.22%, and the angles too.", "The r²SCAN+rVV10 gap changes by −29 meV when squeezed and by +29 meV when stretched, so dE/d ln V is 1.45 eV and dE/dP is −145.9 meV per GPa.", "The least direct gap changes by −25 meV when squeezed and by +24 meV when stretched, so its dE/d ln V is 1.21 eV and its dE/dP is −122.1 meV per GPa.", "The remaining notes are on the crystal's structure and ground state.", "Its volume ends 7% smaller than in the measured structure from which it began. The calculation leaves out thermal and zero-point expansion.", "In our tests on crystals of molecules, so narrow a gap in r²SCAN+rVV10 was typically 25 to 40% narrower than HSE06's."]}, "run_times": {"this_property": ["r²SCAN+rVV10 relaxation in a fixed cell, 7 runs (11 atoms, 135 k-points): from 6 s (1 step) to 51 s (5 steps) on 16 vCPUs, summing to 2.6 min.", "r²SCAN+rVV10 single point with band energies, 3 runs (11 atoms, 30 k-points, bands at 46 k-points): 6 to 10 s each on 16 vCPUs, summing to 22 s.", "Together these used 47 vCPU-minutes."]}}